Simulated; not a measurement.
{"material": "amorphous Ba₀.₇B₀.₃O₁.₁₅ on 4H-SiC", "family": "amorphous insulators on GaN and silicon carbide", "design": {"channel": "4H-SiC", "host": "Ba", "guest": "B", "share": 0.3, "nitrogen": 0}, "what": "one cell of amorphous Ba₀.₇B₀.₃O₁.₁₅", "formula": "Ba33B14O54", "method": "Quenched from the melt with the learned potential PET-MAD, which also gave the vibrations, and relaxed with its cell in r²SCAN (our DFT code). The gap with vibrations is from one snapshot, so its difference from the gap at rest is noisy. A gap is at Γ. It passes over one filled level for every 20 anions, and up to as many empty ones that are spread over fewer than ten atoms. The optical permittivity is from r²SCAN in VASP.", "check_against_measurements": {"summary": "Barriers for holes were compared with 18 photoemission values from three groups, mostly of simple oxides on GaN. A change of insulator within one group's values was 0.63 eV off, against 1.03 eV for predicting no change, but among the metal oxides alone it was hardly better than predicting no change. Barriers for electrons failed the same check (1.6 eV off, no better than no change), and oxynitrides, the interface's own dipole and the other properties are unchecked.", "properties": {"barrier for holes": {"bar": "missed, with an error in a change of 0.63 eV, where 0.5 was allowed and predicting no change gives 1.03", "least_change_taken_as_resolved": "0.65 eV"}}, "failed": {"barrier for electrons": "an error in a change of 1.63 eV, against a bar of 0.50 and 1.60 for predicting no change"}}, "known_limit": "Against 12 measured cases on GaN and SiC, ten of this method's conduction edges were within about 0.8 eV, as often high as low. MgO's was about 3 eV too low, and that of an oxide of Al and Ti 1.5 eV too high. So a change in the barrier for electrons between insulators was no better than predicting none.", "caveats": ["By our own rule, a cell is partly crystallised if its cations' strongest Bragg peak is over half a perfect crystal's. Glassy ones have 0.15 to 0.4 of it, and some lie between.", "The hybrid's gaps of these glasses can miss those of real films by about 2 eV either way. Silica's is 9.9 eV against a measured 8.9 (Afanas'ev and Stesmans, 2000), and MgO's barriers on GaN are 2.3 eV for holes and 0.1 for electrons, against a measured 1.2 and 2.8 (Supardan and colleagues, 2019)."], "quench_ps": 13.8, "partly_crystallised": false, "density_g_cm3": 4.601, "optical_permittivity_zz": 3.049, "gap_ev": {"r2scan": 3.291, "hse06": 4.218, "dielectric_dependent_pbe0": 5.596, "dielectric_dependent_pbe0_with_vibrations": 5.363}, "cations": {"B": {"anions_around": 3.0, "median_bond_angstrom": 1.386}, "Ba": {"anions_around": 5.939, "median_bond_angstrom": 2.712}}, "largest_force_left_ev_angstrom": 0.053, "structure_from_learned_potential": {"lattice_angstrom": [[12.634, 0.0, 0.0], [0.0, 12.634, 0.0], [0.0, 0.0, 12.634]], "sites_fractional": [["B", 0.4632, 0.2096, 0.6895], ["B", 0.8935, 0.5694, 0.6976], ["O", 0.8302, 0.9367, 0.1035], ["Ba", 0.0569, 0.0296, 0.3282], ["Ba", 0.7571, 0.562, 0.4677], ["O", 0.897, 0.459, 0.6626], ["O", 0.8545, 0.3163, 0.9049], ["Ba", 0.7442, 0.5019, 0.9355], ["O", 0.0967, 0.2662, 0.6805], ["O", 0.4329, 0.7671, 0.2016], ["B", 0.4982, 0.8546, 0.1906], ["O", 0.7558, 0.3708, 0.4041], ["O", 0.147, 0.7999, 0.7365], ["Ba", 0.3147, 0.5077, 0.4296], ["Ba", 0.3189, 0.0799, 0.2084], ["B", 0.7235, 0.9821, 0.8607], ["Ba", 0.0681, 0.6963, 0.2829], ["Ba", 0.8697, 0.8366, 0.7153], ["O", 0.292, 0.2926, 0.1474], ["O", 0.4233, 0.8337, 0.8736], ["B", 0.9418, 0.9533, 0.5279], ["O", 0.5848, 0.6965, 0.4493], ["O", 0.6489, 0.0298, 0.9264], ["O", 0.9814, 0.2317, 0.3262], ["O", 0.9381, 0.8695, 0.2445], ["Ba", 0.4325, 0.1109, 0.467], ["O", 0.4077, 0.1926, 0.7809], ["O", 0.8164, 0.0099, 0.2785], ["B", 0.8127, 0.3846, 0.6799], ["O", 0.3806, 0.4296, 0.2446], ["Ba", 0.8038, 0.1531, 0.4288], ["Ba", 0.1807, 0.9717, 0.59], ["O", 0.3732, 0.9082, 0.6091], ["Ba", 0.5903, 0.6214, 0.2183], ["Ba", 0.6608, 0.0619, 0.1445], ["O", 0.6032, 0.85, 0.2219], ["O", 0.834, 0.9376, 0.5416], ["Ba", 0.0155, 0.3337, 0.5068], ["O", 0.2886, 0.6237, 0.9216], ["Ba", 0.5901, 0.8236, 0.9783], ["Ba", 0.5675, 0.3331, 0.3019], ["O", 0.5934, 0.3557, 0.9599], ["O", 0.152, 0.6962, 0.1118], ["O", 0.5453, 0.5115, 0.4612], ["Ba", 0.4022, 0.2811, 0.9659], ["Ba", 0.6192, 0.3347, 0.5627], ["O", 0.4622, 0.9439, 0.1373], ["O", 0.827, 0.2842, 0.6421], ["O", 0.0406, 0.4885, 0.2037], ["Ba", 0.0824, 0.2603, 0.1468], ["Ba", 0.2937, 0.8225, 0.0336], ["Ba", 0.8432, 0.72, 0.1202], ["B", 0.6088, 0.3382, 0.067], ["Ba", 0.0337, 0.3937, 0.8333], ["O", 0.5624, 0.2484, 0.1107], ["O", 0.0499, 0.9588, 0.7712], ["Ba", 0.2622, 0.3611, 0.6855], ["O", 0.7208, 0.4195, 0.7224], ["O", 0.0056, 0.2122, 0.942], ["B", 0.2643, 0.5352, 0.8624], ["O", 0.2665, 0.0014, 0.3872], ["O", 0.1364, 0.0646, 0.1422], ["O", 0.1221, 0.8612, 0.9152], ["O", 0.4237, 0.268, 0.6047], ["O", 0.604, 0.1564, 0.3859], ["O", 0.4304, 0.6382, 0.5457], ["O", 0.9805, 0.0573, 0.5284], ["B", 0.9078, 0.2519, 0.9763], ["Ba", 0.3702, 0.8104, 0.4212], ["Ba", 0.9987, 0.0126, 0.9997], ["Ba", 0.2606, 0.5233, 0.1028], ["O", 0.6744, 0.6588, 0.0425], ["O", 0.8175, 0.031, 0.8377], ["O", 0.1992, 0.5484, 0.7743], ["Ba", 0.6907, 0.2184, 0.8372], ["O", 0.7822, 0.6557, 0.2966], ["O", 0.9226, 0.5423, 0.0625], ["O", 0.5624, 0.1648, 0.6744], ["O", 0.087, 0.4595, 0.0228], ["O", 0.0113, 0.87, 0.5196], ["Ba", 0.7329, 0.8383, 0.385], ["B", 0.8629, 0.9403, 0.2076], ["B", 0.5208, 0.6167, 0.4887], ["Ba", 0.1027, 0.6526, 0.5852], ["O", 0.1597, 0.4637, 0.5353], ["O", 0.8726, 0.2308, 0.0759], ["O", 0.6628, 0.41, 0.1293], ["O", 0.8857, 0.6427, 0.6195], ["O", 0.2134, 0.6869, 0.418], ["O", 0.2963, 0.4354, 0.8925], ["B", 0.1094, 0.8748, 0.8077], ["B", 0.3442, 0.3258, 0.2384], ["O", 0.6971, 0.8862, 0.8136], ["B", 0.0166, 0.499, 0.0975], ["Ba", 0.9588, 0.1365, 0.7278], ["Ba", 0.493, 0.9779, 0.754], ["Ba", 0.8513, 0.3812, 0.2266], ["Ba", 0.0752, 0.6621, 0.9229], ["Ba", 0.349, 0.7275, 0.73], ["O", 0.3652, 0.2566, 0.3201], ["O", 0.9105, 0.59, 0.801]]}, "structure_after_r2scan": {"lattice_angstrom": [[12.66, -0.013, 0.098], [-0.013, 12.65, -0.382], [0.098, -0.382, 12.511]], "sites_fractional": [["B", 0.4841, 0.1977, 0.6855], ["B", 0.8992, 0.5684, 0.6969], ["O", 0.7679, 0.9028, 0.1255], ["Ba", 0.0544, 0.0304, 0.3149], ["Ba", 0.7559, 0.5712, 0.4567], ["O", 0.9073, 0.4534, 0.6842], ["O", 0.8559, 0.3016, 0.9139], ["Ba", 0.7515, 0.5035, 0.9269], ["O", 0.0979, 0.2568, 0.689], ["O", 0.4561, 0.7792, 0.1982], ["B", 0.4813, 0.8843, 0.2213], ["O", 0.7604, 0.3716, 0.4032], ["O", 0.1475, 0.7942, 0.724], ["Ba", 0.3222, 0.4945, 0.4221], ["Ba", 0.3293, 0.0994, 0.2268], ["B", 0.7222, 0.9745, 0.8665], ["Ba", 0.0739, 0.7242, 0.2912], ["Ba", 0.8648, 0.8269, 0.7138], ["O", 0.2946, 0.3058, 0.1395], ["O", 0.4154, 0.847, 0.885], ["B", 0.9426, 0.9459, 0.5079], ["O", 0.5789, 0.6966, 0.4761], ["O", 0.6478, 0.0298, 0.9303], ["O", 0.9856, 0.2302, 0.3196], ["O", 0.9457, 0.8928, 0.185], ["Ba", 0.4581, 0.0767, 0.4692], ["O", 0.4388, 0.1891, 0.785], ["O", 0.8185, 0.002, 0.2854], ["B", 0.8198, 0.3816, 0.6855], ["O", 0.4028, 0.4473, 0.2158], ["Ba", 0.8056, 0.1564, 0.4302], ["Ba", 0.1818, 0.9695, 0.5762], ["O", 0.3801, 0.916, 0.6028], ["Ba", 0.5765, 0.6058, 0.2023], ["Ba", 0.6532, 0.0761, 0.1611], ["O", 0.5182, 0.9195, 0.3211], ["O", 0.8408, 0.918, 0.5377], ["Ba", 0.0191, 0.3203, 0.5133], ["O", 0.2906, 0.6172, 0.9111], ["Ba", 0.5857, 0.8265, 0.995], ["Ba", 0.573, 0.3396, 0.3056], ["O", 0.596, 0.3681, 0.9612], ["O", 0.1592, 0.712, 0.1096], ["O", 0.5488, 0.5086, 0.4708], ["Ba", 0.4062, 0.2925, 0.9629], ["Ba", 0.6243, 0.3381, 0.5664], ["O", 0.4696, 0.9572, 0.1431], ["O", 0.8327, 0.2815, 0.6406], ["O", 0.9816, 0.5407, 0.2048], ["Ba", 0.0958, 0.2487, 0.1394], ["Ba", 0.2809, 0.8602, 0.0432], ["Ba", 0.8448, 0.7039, 0.1287], ["B", 0.6148, 0.3459, 0.0665], ["Ba", 0.0408, 0.3874, 0.8554], ["O", 0.5681, 0.2556, 0.1038], ["O", 0.0442, 0.9507, 0.7586], ["Ba", 0.2673, 0.3463, 0.6768], ["O", 0.7258, 0.4183, 0.7261], ["O", 0.0092, 0.2012, 0.9448], ["B", 0.2567, 0.5278, 0.8538], ["O", 0.2621, 0.0171, 0.3922], ["O", 0.1605, 0.0547, 0.1303], ["O", 0.1201, 0.8661, 0.9042], ["O", 0.4377, 0.2509, 0.6049], ["O", 0.6136, 0.1622, 0.3684], ["O", 0.4229, 0.6278, 0.559], ["O", 0.9741, 0.0524, 0.5216], ["B", 0.9079, 0.2349, 0.9796], ["Ba", 0.3813, 0.7941, 0.4302], ["Ba", 0.9875, 0.0024, 0.0018], ["Ba", 0.2633, 0.5413, 0.0981], ["O", 0.6709, 0.6556, 0.0424], ["O", 0.8209, 0.0162, 0.8474], ["O", 0.1904, 0.5398, 0.7679], ["Ba", 0.6859, 0.2106, 0.8459], ["O", 0.7488, 0.6767, 0.2961], ["O", 0.9387, 0.543, 0.0181], ["O", 0.5814, 0.1507, 0.6615], ["O", 0.0866, 0.4449, 0.0677], ["O", 0.0162, 0.8736, 0.4656], ["Ba", 0.7008, 0.85, 0.3914], ["B", 0.8445, 0.9335, 0.1989], ["B", 0.5183, 0.6118, 0.5057], ["Ba", 0.1115, 0.6274, 0.5841], ["O", 0.1711, 0.4409, 0.5296], ["O", 0.87, 0.2034, 0.0755], ["O", 0.6741, 0.4132, 0.1328], ["O", 0.8971, 0.6209, 0.605], ["O", 0.2157, 0.6696, 0.4122], ["O", 0.2775, 0.4276, 0.8865], ["B", 0.1064, 0.8723, 0.7951], ["B", 0.3543, 0.3482, 0.2229], ["O", 0.6918, 0.8785, 0.8158], ["B", 0.0033, 0.5111, 0.0988], ["Ba", 0.9541, 0.129, 0.7287], ["Ba", 0.4972, 0.9743, 0.7629], ["Ba", 0.859, 0.3658, 0.2256], ["Ba", 0.0791, 0.6707, 0.9194], ["Ba", 0.3458, 0.7287, 0.7407], ["O", 0.3665, 0.295, 0.3145], ["O", 0.9063, 0.6166, 0.7954]]}, "run_times": ["r²SCAN and HSE06 on the channel's crystal in our DFT code (8 atoms): 8 s on 16 vCPUs (Intel Xeon).", "melt, quench and vibrations of the glass with PET-MAD, 6 runs (101 atoms): 914 to 1,956 s each on 4 vCPUs (AMD EPYC, Intel Xeon).", "r²SCAN relaxation of the glass in our DFT code, 6 runs (101 atoms): 551 to 1,514 s each on 16 vCPUs (Intel Xeon).", "levels of the glass in our DFT code, once with HSE06 and twice with dielectric-dependent PBE0, 6 runs (101 atoms): 337 to 526 s each on 16 vCPUs (Intel Xeon).", "melt and quench of the insulator on the channel with PET-MAD, 10 runs (266 atoms): 547 to 7,737 s each on 16 vCPUs (AMD EPYC, Intel Xeon).", "r²SCAN relaxation of the stack in our DFT code, 10 runs (362 atoms): 236 to 728 s each on 16 vCPUs (Intel Xeon)."]}